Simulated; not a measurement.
{"step": "CCHCHCHC(C)CC* → CCHCHCHCC* + C2*", "face": "Mo(321)", "about": "Part of a network of reactions for the thermal atomic layer deposition of Mo on itself. The slab was cut from the crystal at rev-vdW-DF2's lattice (a = 3.149 Å), and is 8.2 Å thick, with its lowest 45% of atoms held. It has narrow (110) terraces, between close-packed steps. In rev-vdW-DF2's tests of this slab with Cl, CO and an adatom, a finer k-mesh than the energies' moved an energy of adsorption by up to 0.02 eV (0.9%), a wider cell (where the site was the same) by 0.010 eV (0.5%), and more held layers by 0.007 eV (0.4%), where the percentages are of those energies' mean size.", "method": "Plane-wave PAW DFT in our DFT code. rev-vdW-DF2 made the structures and vibrations, from starts that learned potentials proposed, and r²SCAN+rVV10, optB88-vdW and RPBE are single points on those structures. optB88-vdW is close kin to rev-vdW-DF2, so their agreement shows little, and RPBE has no dispersion, so it binds large fragments too weakly. A star marks what is adsorbed. Each fragment is alone in its cell on a clean face, where a film that grows is crowded and rough. Energies are electronic, with no zero-point energy unless they say so. The slab is Mo66, with its lowest 30 atoms held, in a cell of 1.11 nm² by 25 Å, with a dipole correction. Its k-mesh is 2×2 shifted for structures and 3×3 for energies, which are extrapolated from a Gaussian smearing of 0.2 eV. Each energy had a search for lower electronic states. rev-vdW-DF2's also tested for a magnet, and the other methods have spin only where it found one. Wavenumbers are with the slab held still, so by the reduced mass the stretch of a bond to one of its atoms is too low, by up to about half where that atom is much the lighter. Reactants and products are each at their lowest found, and apart, from runs that aren't among those timed here. Atoms count as bonded within 1.22 times the sum of their covalent radii plus 0.1 Å, and hollows of different stacking aren't told apart.", "search": "The learned potential PET-MAD began 18 scans and 40 guesses with the bonds half made, and refined the lowest, which it also tried at 24 other places. Another learned potential climbed from 32 copies of the lowest tops. DFT tried 1 of the lowest paths, and a lower one may exist. Moves between sites and conformers are taken to be faster than the step. One calculator jumped between all these structures, which is the likely cause of any warning on its trajectory's energy.", "known_errors": ["Against 15 barriers of small molecules on Ru, Rh, Ir and NiAl, derived from measurements (three are those of functionals that match molecular beams, one of them RPBE), the mean absolute error was 0.41 eV (46% of the mean size) in rev-vdW-DF2, 0.50 (55%) in r²SCAN+rVV10, 0.35 (39%) in optB88-vdW and 0.16 (18%) in RPBE. On average rev-vdW-DF2 put the 7 from the gas 0.56 eV (77%) too low, the 5 splittings on the surface 0.29 eV (31%) too low and the 3 recombinations 0.28 eV (22%) too high. In rev-vdW-DF2, 29 differences between them of over 0.2 eV (0.87 on average) were 58% off, and 86% had the right sign. So rev-vdW-DF2 missed our pass mark (0.2 eV and 25%, with differences under 50% off and 85% right in sign). RPBE met it. Trends between faces are barely tested. No measured case had a halogen, a precursor or a large ligand, or was on Mo or a silicide.", "A random 162 steps were searched again on PET-MAD alone, about three times as hard and from another seed. In rev-vdW-DF2 its top was over 0.1 eV lower (about 14% of a typical barrier) in 24, and that much higher in 11. Only 10 of the lower ones were converged saddles that lead to the products, and those were at most 0.5 eV lower.", "As a test of the program alone, VASP made r²SCAN+rVV10 single points on the same structures for 1099 steps of smaller fragments without spin. Its barriers differed from our DFT code's by a mean 0.004 eV (0.6% of their mean size), and by at most 0.03."], "outcome": "The top is a saddle that was converged on DFT's forces, with a negative curvature along its mode. DFT relaxations from its two sides gave the structures before and after it. Those could stop at 0.05 eV/Å, so either may be a shelf and no true minimum.", "top_above_the_reactants_eV": {"rev-vdW-DF2": 0.34, "r²SCAN+rVV10": 0.36, "optB88-vdW": 0.35, "RPBE": 0.34, "range": "0.02 eV, 6% of their mean size (0.02 eV without RPBE)"}, "reaction_energy_eV": {"rev-vdW-DF2": -0.79, "r²SCAN+rVV10": -0.86, "optB88-vdW": -0.79, "RPBE": -0.87, "range": "0.08 eV, 10% of their mean size (0.07 eV without RPBE)", "signs": "agree"}, "rates": {"about": "By transition-state theory, at kT/h over the highest in free energy of the top and the two sides, with no tunnelling, diffusion or count of equivalent paths. Where two fragments meet, a constant is per site, and is to be multiplied by both coverages. The adsorbate's atoms vibrate harmonically on a rigid slab, with imaginary modes and those under 50 cm⁻¹ raised to that, which understates the entropy of what is loosely bound.", "°C": [200, 300, 400], "forward": {"rev-vdW-DF2_zero_point_change_to_the_top_eV": -0.05, "rev-vdW-DF2_prefactor_over_the_top_at_300_°C_per_s": "1.1e+13", "log10_rate_constant_per_s": {"rev-vdW-DF2": [9.9, 10.5, 10.9], "r²SCAN+rVV10": [9.7, 10.3, 10.8], "optB88-vdW": [9.8, 10.4, 10.8], "RPBE": [9.8, 10.5, 10.9], "range": [0.2, 0.2, 0.1], "range_without_RPBE": [0.2, 0.2, 0.1]}}, "backward": {"rev-vdW-DF2_zero_point_change_to_the_top_eV": -0.03, "rev-vdW-DF2_prefactor_over_the_top_at_300_°C_per_s": "4.5e+12", "log10_rate_constant_per_s": {"rev-vdW-DF2": [0.9, 3.0, 4.4], "r²SCAN+rVV10": [0.0, 2.2, 3.8], "optB88-vdW": [0.8, 2.9, 4.4], "RPBE": [0.0, 2.2, 3.8], "range": [0.9, 0.8, 0.6], "range_without_RPBE": [0.9, 0.8, 0.6]}}}, "in_rev-vdW-DF2": {"apart": {"CCHCHCHC(C)CC*": "C to 3 Mo (×4); C to 2 Mo (×3); C to 1 Mo", "C2*": "C to 4 Mo; C to 3 Mo", "CCHCHCHCC*": "C to 3 Mo; C to 4 Mo (×2); C to 1 Mo (×2); C to 2 Mo"}, "along_the_path": {"before": {"eV_against_the_top_on_the_structures_mesh": -0.34, "parting_C2–C3_Å": 1.53, "bonded": "C to 3 Mo (×4); C to 2 Mo (×3); C to 1 Mo"}, "top": {"eV_against_the_top_on_the_structures_mesh": 0.0, "parting_C2–C3_Å": 1.95, "bonded": "C to 3 Mo (×4); C to 2 Mo (×3); C to 1 Mo"}, "after": {"eV_against_the_top_on_the_structures_mesh": -0.72, "parting_C2–C3_Å": 2.75, "bonded": "C to 4 Mo; C to 3 Mo (×4); C to 1 Mo (×2); C to 2 Mo"}}, "at_the_top": {"bonds_to_the_slab_Å": {"C1–Mo(s)": [2.08, 2.2, 2.35], "C2–Mo(s)": [2.1, 2.29, 2.4], "C3–Mo(s)": [2.27, 2.48], "C4–Mo(s)": [2.05, 2.1, 2.17], "C5–Mo(s)": [2.38, 2.68], "C7–Mo(s)": [2.29], "C9–Mo(s)": [2.6, 2.66], "C11–Mo(s)": [2.08, 2.11, 2.19]}, "own_bonds_Å": {"C1–C2": 1.38, "C3–C4": 1.4, "C3–C5": 1.45, "C5–C7": 1.44, "C7–C9": 1.46, "C9–C11": 1.44}, "bader_charge_e": -3.61, "bader_charges_e": {"C1": -0.76, "C2": -0.61, "C3": -0.26, "C4": -0.75, "C5": -0.18, "C7": -0.18, "C9": -0.18, "C11": -0.8}, "work_function_eV": {"clean": 4.45, "with_it": 4.3}, "d_band_centre_of_the_bonded_atoms_when_clean_eV": -0.19, "largest_move_of_a_slab_atom_Å": 0.2, "wavenumbers_cm-1": "365i 153 229 237 297 311 342 390 399 424 434 455 475 514 540 577 625 690 754 772 833 872 960 1109 1201 1238 1276 1306 1349 1365 2715 3028 3040", "structure_Å": "C1 0.00 0.00 0.30; C2 -1.25 -0.46 0.67; C3 -2.50 1.02 0.90; C4 -1.90 2.14 0.30; C5 -3.60 0.99 1.84; H6 -3.58 0.26 2.66; C7 -4.62 2.01 1.93; H8 -5.32 1.87 2.75; C9 -4.85 3.24 1.17; H10 -5.76 3.76 1.57; C11 -4.01 4.11 0.40; Mo(s) -1.05 -0.31 -1.61; Mo(s) -0.09 2.15 -0.66; Mo(s) 1.84 0.28 -0.64; Mo(s) -1.07 -2.77 0.03; Mo(s) -3.20 -0.97 0.06; Mo(s) -3.02 1.55 -1.46; Mo(s) -2.15 4.05 -0.54; Mo(s) -5.19 0.78 0.08; Mo(s) -5.05 3.48 -1.42; Mo(s) -7.18 2.69 0.00; Mo(s) -4.09 5.97 -0.60"}}, "run_times": ["a search for a fragment's poses with the learned potential PET-MAD (77 atoms): 545 s on 16 vCPUs (AMD EPYC).", "a search for a step's saddles with the learned potential PET-MAD (77 atoms): 826 s on 16 vCPUs (Intel Xeon).", "rev-vdW-DF2 search for a saddle and its ends in our DFT code, with the learned potential PET-MAD choosing the steps (77 atoms): 702 s on 16 vCPUs (Intel Xeon).", "rev-vdW-DF2 relaxation of a slab in our DFT code (66 atoms): 29 s on 16 vCPUs (AMD EPYC).", "rev-vdW-DF2 single point on a slab in our DFT code, with a search for lower electronic states, 3 runs (66 to 77 atoms): 16 to 315 s each on 16 vCPUs (AMD EPYC).", "r²SCAN+rVV10 single point on a slab in our DFT code, with a search for lower electronic states, 2 runs (66 to 77 atoms): 117 to 186 s each on 16 vCPUs (AMD EPYC).", "optB88-vdW single point on a slab in our DFT code, with a search for lower electronic states, 2 runs (66 to 77 atoms): 36 to 57 s each on 16 vCPUs (AMD EPYC).", "RPBE single point on a slab in our DFT code, with a search for lower electronic states, 2 runs (66 to 77 atoms): 34 to 43 s each on 16 vCPUs (AMD EPYC).", "searches for saddles and their ends with a learned potential, and not DFT (77 atoms): 45 s on one shared H100.", "rev-vdW-DF2 force constants of an adsorbate by finite differences in our DFT code, 2 runs (77 atoms): 517 to 616 s each on 16 vCPUs (AMD EPYC)."]}